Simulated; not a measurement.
{"formula": "In2Bi", "space_group": "Fmmm", "property": "optical response and colour of a metal", "method": {"name": "r²SCAN+rVV10", "program": "dft", "known_error": "In our tests on 21 metals, its reflectance near 633 nm missed the measured one by 4 percentage points in the median, but by 19 to 28 in copper, TiN and AuAl₂, and in an earlier test by 38 in VN."}, "notes": ["The spectrum is that of independent particles, without local fields or spin–orbit coupling. The free electrons' damping isn't calculated, but taken as 0.1 eV. The transitions between bands are smeared by 0.1 eV, and their lifetimes, which would smooth peaks and dips, are left out.", "A reflectance is a flat surface's at normal incidence, and the colour is that of its mirror reflection in daylight. They and ε are means over polarisations. The film is free-standing and has that mean ε, and the sunlight is AM1.5G. The sphere is far smaller than the wavelength, and a value for a range is a mean over photon energy.", "The lowest plasmon is taken as the first energy at which ε₁ rises through zero with an ε₂ under 2, or under 5 if that zero is sharp. The strongest peak of energy loss can lie far higher. Over 8 eV ε₁ often grazes zero, so the plasmon can be many eV wide, and another zero could have counted. Its energy hasn't been tested against measurement."], "caution": "The crystal's structure or ground state is in some doubt; see the notes after the results.", "structure": {"cell": {"a": 4.856, "b": 5.095, "c": 13.56}, "sites": [["In", "8i", 0, 0, 0.3292], ["Bi", "4a", 0, 0, 0]], "relaxed_in": "r²SCAN+rVV10", "starting_structure": "a calculated one from the Alexandria database"}, "values": {"unscreened_plasma_energy_of_free_electrons_eV": 8.27, "least_unscreened_plasma_energy_over_polarisations_eV": 7.35, "polarisation_of_plasmon_and_onset": "along a", "lowest_plasmon_eV": 11.43, "interband_onset_eV": null, "reflectance_percent": {"450 nm": 85, "550 nm": 82, "633 nm": 80, "650 nm": 80}, "permittivity_at_633_nm": {"ε1": -33, "ε2": 38}, "interband_ε2": {"0.5 eV": 47, "0.75 eV": 41, "1 eV": 41, "1.25 eV": 71, "1.5 eV": 57, "2 eV": 36, "3 eV": 8.5, "5 eV": 1.9}, "plasmonic_quality_−ε1/ε2_at_633_nm": 0.86, "colour_CIELAB": {"L*": 93, "a*": 0, "b*": -2, "C*": 2}, "sunlight_absorbed_by_an_opaque_piece_percent": 19, "daylight_through_a_10_nm_film_percent": 9, "width_of_hyperbolic_range_eV": 0.0, "absorption_of_a_small_sphere_in_water_um2_per_um3": {"400 to 700 nm": 4.9, "700 to 1350 nm": 2.0}, "mean_interband_ε2_from_800_to_2500_nm": 51}, "ground_state": {"method": "r²SCAN+rVV10", "program": "dft", "energy_above_hull_meV_per_atom": 75, "magnetic_order": "none"}, "notes_on_the_results": {"notes": ["The free electrons' plasma energy is 8.27 eV (8.8 along a, 8.5 along b and 7.3 along c). The plasmon is given for light polarised along a, where the crystal conducts best. With the transitions between bands, the lowest plasmon lies at 11.43 eV, where that polarisation's ε₁ rises through zero and ε₂, with the free electrons' part, is 0.30.", "Up to 8 eV, the mean ε₂ of the transitions between bands has a local peak of 73 at 1.3 eV. For light polarised along a, the ε₂ of the transitions between bands is already over 1 at 0.3 eV, the lowest energy that is looked at, so no onset is given. A clear window, in which it stays under 1 just above the plasmon, is looked for only where the plasmon lies under 5 eV.", "At 633 nm, depending on the polarisation, it reflects 82% along a, 81% along b and 76% along c, a contrast of 7 points by the unrounded values.", "The absorption of a small sphere of it in water has no strong, clear peak between 0.5 and 5 eV, but rises to 77 μm² per μm³ by 5 eV. The sphere's plasmon needs ε₁ near −3.5 and a small ε₂.", "From 1.06 eV to 1.26 eV, ε₁ is negative for one polarisation and positive for another. But to count as hyperbolic it has to be larger in size than ε₂ in both, and no such range is 0.05 eV wide. Within that stretch it comes nearest at 1.14 eV, where ε is −29 + 61i along a, −6.8 + 64i along b and 6.9 + 53i along c.", "The remaining notes are on the crystal's structure and ground state.", "The crystal's relaxation moved far from the starting structure.", "Another structure of this formula, one from the Materials Project in space group P6_3/mmc, lies 27 meV per atom below the crystal."]}, "run_times": {"this_property": ["r²SCAN+rVV10 single point with independent-particle optics (3 atoms, 800 k-points, 400-point k-mesh for the optics, 47 bands, k·p interpolation between the k-points): 68 s on 4 vCPUs (Intel Xeon)."]}}